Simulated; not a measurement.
{"formula": "MgNiI4", "space_group": "P2/m", "property": "relaxed structure and formation energy", "method": {"name": "r²SCAN+U+rVV10 (U = 2.4 eV on Ni)", "program": "our DFT code", "known_error": "On oxides and halides with a U in our tests, it missed measured formation enthalpies by 0.03 eV per atom and volumes by 2% on average. Its competing phases and elements may have used any of our builds. Put on one zero, their energies agreed within 0.13 meV per atom in nine of ten, but about one magnetic run in fifty ended in another state."}, "notes": ["A learned potential took the relaxation's first steps, and DFT finished it. No distortion of lower symmetry was looked for, except any that an order of spins or orbitals brings, so the crystal may be unstable against one.", "The values with spin–orbit coupling rest on a further run, with no atom moved and the spins started along c. All the others leave it out. In our tests on six compounds, our DFT code and VASP differed by 0.01 eV per atom on average in the coupling's effect on the formation energy.", "The hull is built from a list of measured and predicted phases of these elements, in the same method. Most of those were relaxed by a learned potential and then loosely by DFT, which in a few left the potential's cell as it was.", "The energies of the metals with a U, and of O₂, F₂ and Cl₂, each have a shift that is fitted to measured formation enthalpies.", "A label such as I1 counts that element's sites, in the structure's order.", "The formation energy is relative to hcp Mg, Ni's fitted energy and solid I₂.", "Our list of phases has no other structure of this formula, so none was compared.", "Its gap is called direct or indirect in the zone of the magnetic cell, which is twice as large as the crystal's primitive cell and folds its bands.", "In our tests on five chlorides and bromides, the gap in r²SCAN with a U was up to 1.5 eV too narrow.", "With spin–orbit coupling a gap in r²SCAN+U+rVV10 is usually too narrow, so it needn't be nearer the real one than the gap without.", "r²SCAN+U+rVV10 can choose the wrong magnetic order, or give one to a crystal that really has none."], "values": {"formation_energy_eV_per_atom": -0.738, "energy_above_hull_meV_per_atom": 15, "band_gap_eV": 1.87, "gap_is_direct": false, "least_direct_gap_eV": 1.96, "density_g_per_cm3": 5.09, "volume_Å3_per_atom": 32.1, "magnetic_order": "antiferromagnetic", "kind_of_order_is_decided_in_this_method": true, "net_moment_μB_per_formula_unit": 0.0, "formation_energy_with_spin_orbit_eV_per_atom": -0.721, "band_gap_with_spin_orbit_eV": 1.69, "dimensions_of_bonding": 2, "is_polar": false, "nearest_neighbours_Å": {"Ni–I": 2.79, "Mg–I": 2.88}, "neighbours": {"Mg": "6 I (2 at 2.88 and 4 at 2.89 Å) [MgI₆ octahedron]", "Ni": "6 I (4 at 2.79 and 2 at 2.81 Å) [NiI₆ octahedron]", "I1": "2 Ni at 2.79 Å and 1 Mg at 2.88 Å", "I2": "1 Ni at 2.81 Å and 2 Mg at 2.89 Å"}, "lowest_mixture_of_other_formulas": [{"formula": "MgI2", "space_group": "P-3m1", "share_of_atoms": 0.5, "formation_energy_eV_per_atom": -1.223, "structure_is_from": "the Materials Project"}, {"formula": "NiI2", "space_group": "R-3m", "share_of_atoms": 0.5, "formation_energy_eV_per_atom": -0.283, "structure_is_from": "the Materials Project"}], "energy_above_that_mixture_meV_per_atom": 15}, "structure": {"cell": {"a": 7.035, "b": 4.042, "c": 6.772, "beta": 89.88}, "sites": [["Mg", "1a", 0, 0, 0], ["Ni", "1e", 0.5, 0.5, 0], ["I", "2m", 0.344, 0, 0.768], ["I", "2n", 0.1768, 0.5, 0.2437]], "relaxed_in": "r²SCAN+U+rVV10 (U = 2.4 eV on Ni)", "before_relaxation": {"source": "a calculated one from the Alexandria database", "space_group": "P2/m", "cell": {"a": 7.099, "b": 4.065, "c": 7.411, "beta": 90.7}, "sites": [["Mg", "1a", 0, 0, 0], ["Ni", "1e", 0.5, 0.5, 0], ["I", "2m", 0.3452, 0, 0.7917], ["I", "2n", 0.1827, 0.5, 0.222]]}}, "notes_on_the_results": {"notes": ["Through its 6 I, Mg shares edges with 2 Mg and 4 Ni. Through its 6 I, Ni shares edges with 4 Mg and 2 Ni.", "The strongest bonds, judged by their lengths, form layers, and the shortest contact between those is I–I at 4.24 Å.", "Occupations of the d shells' natural orbitals, out of 1 for each spin, with U = 2.4 eV on Ni: Ni, majority 1.00 × 5 and minority 1.00 × 2, 0.99, 0.24 × 2."]}, "run_times": {"relaxation_and_ground_state": ["The learned potential PET-OMat, first guess at the structure, which DFT may not use (6 atoms): 9 s on 4 vCPUs (AMD EPYC).", "Our DFT code, r²SCAN+U+rVV10 single point, 14 runs: from 13 s (6 atoms, 48 k-points, light settings) to 39 s (12 atoms, 36 k-points, spin-polarised, light settings) on 4 vCPUs (Intel Xeon), summing to 6.3 min.", "Our DFT code, r²SCAN+U+rVV10 single point, 3 runs (12 atoms, spin-polarised, light settings): from 7 s (64 k-points) to 13 s (4×4×4 k-mesh) on 16 vCPUs, summing to 31 s.", "Our DFT code, r²SCAN+U+rVV10 relaxation, 4 runs (spin-polarised): from 10 s (6 atoms, 48 k-points, 3 steps) to 21 s (12 atoms, 96 k-points, 3 steps) on 16 vCPUs, summing to 58 s.", "Our DFT code, r²SCAN+U+rVV10 single point with band energies, 4 runs (12 atoms, spin-polarised): from 9 s (16 k-points, bands at 13 k-points) to 46 s (96 k-points, bands at 44 k-points) on 16 vCPUs (Intel Xeon), summing to 1.9 min.", "Our DFT code, r²SCAN+U+rVV10+SOC single point with band energies, 2 runs (12 atoms, 16 k-points): 21 s (bands at 13 k-points) and 32 s (with a search for the band edges over many further k-points) on 16 vCPUs.", "Together these used 94 vCPU-minutes."]}}